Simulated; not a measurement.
{"formula": "Ru2Zn6Ga", "space_group": "C2/m", "property": "electric field gradients and quadrupole couplings", "method": {"name": "r²SCAN", "program": "dft", "known_error": "In our tests on 74 crystals, none a known magnet or with a U, 83 quadrupole couplings lay typically 10% from the measured ones, but small ones can be far off, and in four salts with nearly degenerate d orbitals Fe's Mössbauer splittings were mostly 1.6 to 3 times too large."}, "notes": ["The gradients are for atoms at rest. Vzz is the tensor's principal value of largest size. A coupling is the size of eQVzz/h, for the isotope's tabulated quadrupole moment Q (Stone, IAEA, INDC(NDS)-0833, 2021). A site's number counts its element's sites in the structure's order.", "The gradients are those of the magnetic state, whose order, uneven filling of the orbitals or slight distortion can give a site a gradient or an asymmetry that the structure's symmetry forbids. Where it makes a site's atoms differ, the largest is given. An NQR line leaves out the hyperfine field of that order, which would split it."], "caution": "Some of these results are doubtful; see the notes after them.", "values": {"sites": {"Ru": {"Vzz_1e21_V_per_m2": -6.44, "asymmetry": 0.99, "isotope": "101Ru", "quadrupole_coupling_size_MHz": 71.6, "highest_NQR_line_MHz": 19.0}, "Zn1": {"Vzz_1e21_V_per_m2": 1.98, "asymmetry": 0.3, "isotope": "67Zn", "quadrupole_coupling_size_MHz": 5.85, "highest_NQR_line_MHz": 1.72}, "Zn2": {"Vzz_1e21_V_per_m2": -3.54, "asymmetry": 0.82, "isotope": "67Zn", "quadrupole_coupling_size_MHz": 10.4, "highest_NQR_line_MHz": 2.84}, "Zn3": {"Vzz_1e21_V_per_m2": -4.14, "asymmetry": 0.91, "isotope": "67Zn", "quadrupole_coupling_size_MHz": 12.2, "highest_NQR_line_MHz": 3.28}, "Ga": {"Vzz_1e21_V_per_m2": 12.5, "asymmetry": 0.19, "Vzz_axis": "along a", "isotope": "69Ga", "quadrupole_coupling_size_MHz": 51.8, "highest_NQR_line_MHz": 26.1}}}, "structure": {"cell": {"a": 12.118, "b": 3.565, "c": 6.089, "beta": 109.82}, "sites": [["Ru", "4i", 0.4477, 0, 0.6988], ["Zn", "4i", 0.1054, 0, 0.6499], ["Zn", "4i", 0.2266, 0, 0.3417], ["Zn", "4i", 0.3286, 0, 0.0016], ["Ga", "2a", 0, 0, 0]], "relaxed_in": "r²SCAN", "starting_structure": "a calculated one from the Alexandria database"}, "ground_state": {"method": "r²SCAN", "program": "dft", "energy_above_hull_meV_per_atom": 83, "magnetic_order": "antiferromagnetic", "kind_of_order_is_decided_in_this_method": false}, "notes_on_the_results": {"notes": ["By Löwdin's projections, Ga's p orbital along the axis of Vzz holds 0.93 electrons, and the two across it 0.94 each on average. These counts move charge from anions to cations, so they compare only between sites with like neighbours, and to about 0.03 electron. In our tests an imbalance of under 0.2 electron followed the gradient poorly.", "At Ru, Zn1, Zn2 and Zn3, a coarser mesh of k-points may change the gradient by up to a quarter, or by 0.04 × 10²¹ V/m² where it is small.", "Where the asymmetry is near 1, Vzz's sign and axis say little.", "The remaining notes are on the crystal's structure and ground state.", "The magnetic order is undecided, since the lowest states are too close to rank with confidence. DFT often gives a metal weak moments that the real one lacks, so this one's may not be real.", "The ground state leaves out spin–orbit coupling, which is strong on Ru, and can change or remove the moments, and with them the order and any gap."]}, "run_times": {"this_property": ["r²SCAN single point with electric field gradients, 2 runs (18 atoms, spin-polarised): 96 s (384 k-points) and 3.1 min (864 k-points) on 16 vCPUs (AMD EPYC).", "r²SCAN single point (18 atoms, 384 k-points, spin-polarised): 2.0 min on 16 vCPUs (AMD EPYC).", "Together these used 1.8 vCPU-hours."]}}